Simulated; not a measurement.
{"formula": "K2NaNpBr8", "space_group": "P2/m", "property": "refractive index and optical absorption", "method": {"name": "r²SCAN+rVV10 by independent particles, moved to HSE06's gap, without excitons, local fields, phonons or spin–orbit coupling", "program": "dft", "known_error": "We have no test on magnets, and in our tests on 54 other crystals with direct gaps over 1.2 eV, it missed the refractive index measured below the gap by 3% on average."}, "notes": ["Spin–orbit coupling, which is left out, splits a partly filled f shell, and may change the gap and this spectrum markedly.", "The onsets share the error of HSE06's gap. We have no test on such magnets, and in our tests on four magnetic dioxides of actinides HSE06 missed the measured gap by 0.3 eV on average.", "The remaining notes are on the crystal's structure and ground state.", "A partly filled 5f shell has several states in r²SCAN, and a calculation can end in one that is up to 0.1 eV per atom above the lowest, with another gap and another ranking of the magnetic orders.", "The ground state's moments on neptunium are the spins alone, without the orbital moments that spin–orbit coupling brings. The real moments on neptunium, and their order, may be quite different, or they may vanish.", "r²SCAN puts the filled 5f levels of neptunium too high and the empty ones too low, so the real gap may be much wider than r²SCAN's, as it was by 1.5 to 2 eV in our tests of three dioxides.", "With spin–orbit coupling a gap in r²SCAN+rVV10 is usually too narrow, so it needn't be nearer the real one than the gap without.", "r²SCAN+rVV10 can choose the wrong magnetic order, or give one to a crystal that really has none."], "caution": "Some of these results are doubtful; see the notes after them.", "structure": {"cell": {"a": 6.789, "b": 8.7, "c": 7.214, "beta": 90.58}, "sites": [["K", "2i", 0, 0.248, 0], ["Na", "1g", 0.5, 0, 0.5], ["Np", "1h", 0.5, 0.5, 0.5], ["Br", "2m", 0.3356, 0, 0.1211], ["Br", "2n", 0.2956, 0.5, 0.1686], ["Br", "4o", 0.2539, 0.2672, 0.6224]], "relaxed_in": "r²SCAN+rVV10", "starting_structure": "a calculated one from the Alexandria database"}, "values": {"refractive_index_at_long_wavelengths": 1.78, "electronic_permittivity": 3.19, "refractive_index_at_589_nm": 1.92, "refractive_index_at_589_nm_by_polarisation": {"at 32° from a": 1.84, "along b": 1.89, "at 31° from c": 2.03}, "birefringence_at_long_wavelengths": 0.099, "birefringence_at_589_nm": 0.188, "abbe_number": null, "onset_of_direct_absorption_at_1_per_μm_eV": 2.1, "onset_above_band_gap_eV": 0.03, "onset_of_direct_absorption_at_10_per_μm_eV": 3.29, "direct_absorption_at_589_nm_per_μm": 1.2, "efficiency_of_an_ideal_solar_cell_0.5_μm_thick_by_direct_absorption_percent": 10.3}, "ground_state": {"method": "r²SCAN+rVV10", "program": "dft", "energy_above_hull_meV_per_atom": 102, "magnetic_order": "antiferromagnetic"}, "notes_on_the_results": {"notes": ["Every transition is moved up by 1.06 eV, which makes the least direct gap 2.10 eV, as in HSE06. The band gap in HSE06 is 2.07 eV, and without phonons nothing is absorbed between the two.", "The transition across r²SCAN+rVV10's least direct gap is forbidden or nearly so: its Kane energy 2|p|²/m is under 0.01 eV. The first transition at that point whose mean Kane energy is 1 eV or more lies 2.40 eV higher.", "Some polarisation reaches 1 per μm at 2.10 eV, and each has done so by 2.32 eV. But they don't all reach it at once until 2.93 eV.", "Up to 9 eV, the mean ε₂, smoothed by 0.1 eV, has peaks of 0.75 at 3.7 eV, 2.8 at 4.4 eV, 3.2 at 5.8 eV and 2.5 at 7.3 eV.", "Light of 589 nm lies above the direct gap, so the index there is the real part of a complex one, which we haven't tested and which can change fast with the wavelength. The mean index rises by 0.0554 from 656 to 486 nm, for an Abbe number of 16.5, which doesn't count, since the crystal absorbs at or near those wavelengths.", "Sunlight (AM1.5G) offers 13.1 mA/cm² above the band gap of 2.07 eV, of which a film 500 nm thick on a mirror, with no reflection at its front, absorbs 6.4. With only the radiative loss of a perfect absorber with that gap, a film's efficiency would be 10.3%. That is as uncertain as the absorption near the edge.", "The shift exceeds the gap that it corrects, so the strength of the absorption near the edge is uncertain. Where that absorption is strong, the index is uncertain too, even at long wavelengths. In a magnet one shift for all transitions is crude, and those within an ion's own shell, which colour many such crystals, are missing. With Np, spin–orbit coupling could lower the edge by anything from almost nothing to about 1.2 eV, and no value from this spectrum is corrected for that. If p, d or f levels of Np form a band edge, spin–orbit coupling mixes them, which can brighten a weak or forbidden transition, though not one that parity forbids, and can shrink the spread between polarisations. r²SCAN+rVV10 misplaces the f levels of Np, so the transitions from or to them are unreliable.", "The remaining notes are on the crystal's structure and ground state.", "The crystal's relaxation moved far from the starting structure."]}, "run_times": {"this_property": ["HSE06 single point with band energies, 2 runs (24 atoms, 12 k-points, bands at 6 k-points, spin-polarised): 6.1 to 6.7 min each on 32 vCPUs (AMD EPYC).", "PBEsol+U single point, 2 runs (24 atoms, 4 k-points, spin-polarised): 17 to 86 s each on 4 vCPUs (AMD EPYC).", "PBEsol+U search for the lowest filling of the orbitals (24 atoms, 4 k-points, spin-polarised, light settings): 3.0 min on 4 vCPUs (AMD EPYC).", "r²SCAN+rVV10 single point with independent-particle optics, 2 runs (24 atoms, 60 k-points, spin-polarised): 65 s (1 k-point for the optics, 65 empty bands) and 20 min (168 empty bands, k·p interpolation between the k-points) on 16 vCPUs (AMD EPYC).", "Together these used 13 vCPU-hours."]}}